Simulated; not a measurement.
{"formula": "HgTe", "space_group": "F-43m", "property": "barrier to an atom's migration", "of": {"atom": "Hg", "mechanism": "vacancy", "path": "the easiest"}, "method": {"name": "r²SCAN+rVV10 in a supercell, on paths from nudged elastic bands in the learned potential PET-MAD", "program": "The DFT code, with UPET 0.3.1 and ASE 3.30 for the paths", "known_error": "For vacancies in eight pure metals in our tests, plain r²SCAN missed measured barriers by 0.12 eV on average."}, "notes": ["The barrier is the least energy, above the lowest form of one isolated vacancy, at which the hops that were found join into an endless path. The energy to make the vacancy, its binding to other defects, and zero-point motion are left out.", "The supercell has 54 atoms and repeats every 13.8 Å, with the crystal's lattice held. The vacancy is neutral, since the crystal comes out as a metal. If the real one has a gap, its vacancy may be charged, and have another barrier.", "The potential's own values, the neighbours at the saddle and the size corrections come from structures that the learned potential PET-MAD relaxed and DFT didn't. The potential was trained on r²SCAN.", "Each energy has its own size correction, for the strain between the defect and its periodic copies, which the potential finds in a cell of 324 atoms.", "The search follows a limited number of forms and hops, and can miss a lower path.", "Fixed settings of the search for hops, unless a run says otherwise: BFGS relaxes the defect's forms to 0.015 eV/Å or for 150 steps, whichever comes first. A band starts with 5 to 9 images between its ends, and has springs of 1 eV/Å² and the improved tangent. FIRE moves it to 0.3 eV/Å or for 25 steps, and then, with its top image climbing and looser limits for the others, to 0.04 eV/Å or for 80 steps. A band that passes a resting place is split there. A top image that hasn't settled is then moved on its own, by BFGS. A hop is given up if its ends relax to other places, if over 0.12 eV/Å is left on its top image, or if an atom jumps over 2.2 Å between images. In a larger cell BFGS relaxes each form and saddle to 0.01 eV/Å or for 110 steps, with a saddle kept from moving along its band. Any band still running 120 minutes into the search is stopped, and so is any relaxation at 180 minutes.", "Fixed settings of DFT's correction of a hop: it takes up to 10 quasi-Newton steps, which start from the potential's force constants and move no atom over 0.2 Å. They end once the next is predicted to change the energy by under 0.02 eV, or 0.06 after the last that is allowed, and that change is added. A saddle whose first forces reach 0.15 eV/Å (rms) is also tested by a step off it.", "The values leave out spin–orbit coupling."], "caution": "Some of these results are doubtful; see the notes after them.", "values": {"barrier_eV": 0.95, "path_crosses_the_crystal": "in all three directions", "hops_calculated_in_DFT": [{"between": "two Hg sites", "length_Å": 4.61, "direction": "along ⟨110⟩", "saddle_above_the_lowest_form_eV": 0.95}], "neighbours_of_the_moving_atom": {"at_the_limiting_saddle": "3 Te at 2.69 to 3.01 Å, 1 more Te at 3.58 Å and 4 Hg at 3.80 to 4.23 Å", "nearest_other_atom_there": "Te at 3.94 Å", "nearest_Te_there_had_they_not_moved": "2.17 to 3.28 Å", "nearest_Te_when_it_is_on_its_lattice_site": "4 at 2.83 Å"}, "size_correction_in_the_barrier_eV": 0.07, "by_the_learned_potential_alone": {"barrier_eV": 0.95, "energies_along_the_limiting_hop_without_size_correction_eV": [0.0, 0.07, 0.2, 0.38, 0.6, 0.8, 0.89, 0.73, 0.4, 0.1, 0.0], "limiting_hop_bows_by_Å": 0.9}}, "structure": {"cell": {"a": 6.526}, "sites": [["Hg", "4a", 0, 0, 0], ["Te", "4c", 0.25, 0.25, 0.25]], "relaxed_in": "r²SCAN+rVV10", "starting_structure": "a measured one from the Crystallography Open Database"}, "ground_state": {"method": "r²SCAN+rVV10", "program": "dft", "energy_above_hull_meV_per_atom": 0, "magnetic_order": "none"}, "notes_on_the_results": {"notes": ["For the vacancy and the saddle, DFT's energy is that of a structure which the potential relaxed and DFT didn't, since DFT's forces on it were already small.", "On the potential's vacancy and saddle, r²SCAN+rVV10 found forces of 0.03 eV/Å (rms), so small that the energy to be gained by relaxing was only estimated.", "To the potential this lattice is squeezed, with a mean pressure of 1.0 GPa, which can shift its own values.", "In the supercell the potential has 0.89 eV for the saddle that limits its own easiest path, and on the same structures, with no atom moved, a second potential, PET-OMat, has 0.80 eV.", "The remaining notes are on the crystal's structure and ground state.", "The ground state's bands, in r²SCAN+rVV10, touch or overlap only slightly, and that functional can close a real gap."]}, "run_times": {"this_property": ["The learned potential PET-MAD, relaxations and nudged elastic bands for a vacancy's hops (53 atoms, at least 1 path, minima and saddles relaxed again with 323 atoms): 2.5 min on 16 vCPUs (AMD EPYC).", "The learned potential PET-MAD, finite-difference Hessian to precondition DFT's steps, 2 runs (53 atoms): 47 to 50 s each on 4 vCPUs (AMD EPYC).", "r²SCAN+rVV10 single point, 2 runs (53 atoms, 3×3×3 k-mesh): 6.0 to 8.8 min each on 16 vCPUs (AMD EPYC).", "Together these used 4.7 vCPU-hours."]}}